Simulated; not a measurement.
{"material": "amorphous SiO₂/largely crystalline HfO₂ with an oxide layer of 75% Zr and 25% Nb", "family": "dipole layers between amorphous silica and largely crystalline hafnia", "design": {"dopant": "Nb", "codopant": "Zr", "share": 75}, "added_cations_1e14_per_cm2": {"Nb": 1.81, "Zr": 5.44}, "method": "Learned potentials made this structure. NEP89 quenched the two films, and PET-MAD relaxed them, and then, with every mass set to 25 u, melted the middle of the stack at 5000 K, held it at 3200 K for 4.5 ps, cooled it to 1400 K in 9 ps and then to 100 K, and relaxed it. r²SCAN at 500 eV (PAW, Γ point, dipole correction) then relaxed it for up to 12 steps, towards 0.12 eV/Å. Atoms tagged 0 stayed where the potentials put them, and those tagged 2 moved as one body. The undoped stacks' and crystalline oxides' values were calculated beforehand in the DFT code, with the same PAW files. A threshold shift is the vacuum step of a blank, which is the same stack with a layer of HfO₂, less this stack's.", "check_against_measurements": "This method missed its check: for six elements, differences between mean shifts were 0.32 V off, where 0.25 was allowed and predicting no change gives 0.44. That supports a large change's direction, and not its size. The other quantities are unchecked. No measured shift was compared for Nb. No measured shift was compared for Zr.", "limits": "There is no silicon channel, gate metal or fixed charge, and the layer was put at the interface by hand. The potentials have no explicit long-range electrostatics. PET-MAD's energies favour large dipoles more than r²SCAN's do, so it probably exaggerates differences between layers. The slab's free faces can set its gap. The melt's height is fixed by an assumed volume for each oxide, which the added thickness mostly repeats.", "note": "This is one small glass. Its step scatters from glass to glass by 0.6 to 1.2 V, depending on the layer, so only the mean of many is a prediction. A state's shares are as the DFT code divides it among the atoms, and another division would give other shares.", "zero_of_the_shifts": "The blank only adds HfO₂ to HfO₂, which should shift nothing, yet its vacuum step lies 0.26 ± 0.05 V from that of the stack with no layer, for an unknown cause. So the zero of these shifts is unsure by about that much, and those from the blank were mostly more negative than the measured ones. This layer's mean shift is negative from the blank and positive from the stack with no layer, so the calculation doesn't show which way it moves a threshold.", "threshold_shift_of_all_cells_V": {"mean": -0.087, "standard_error": 0.065, "cells": 128, "mean_from_the_stack_with_no_layer": 0.178}, "r2SCAN": {"vacuum_step_hafnia_less_silica_eV": -1.006, "slab_gap_eV": 3.532, "highest_filled_state_shares": {"O": 0.94, "Si": 0.0, "Hf": 0.06, "Nb": 0.0, "Zr": 0.0}, "lowest_empty_state_shares": {"O": 0.32, "Si": 0.01, "Hf": 0.06, "Nb": 0.31, "Zr": 0.3}, "threshold_shift_V": -0.993, "largest_force_left_eV_per_angstrom": 0.097, "dopants": {"Nb": {"effective_coordination_number": 4.37, "oxygen_bond_angstrom": 1.899, "share_of_its_oxygens_on_Si": 0.0, "share_of_its_oxygens_on_Hf": 0.56}, "Zr": {"effective_coordination_number": 5.28, "oxygen_bond_angstrom": 2.09, "share_of_its_oxygens_on_Si": 0.21, "share_of_its_oxygens_on_Hf": 0.64}}, "Si_O_Si_bridges": 43, "oxygens_on_one_Si": 10, "O_O_bonds": 0}, "HSE06_on_that_structure": {"vacuum_step_hafnia_less_silica_eV": -1.105, "slab_gap_eV": 4.595}, "structure_from_the_learned_potentials": {"cell_angstrom": [10.5, 10.5, 29.0], "elements": "O O O O Si O O Si O O O Si O O Si O O Si O O O O O O O O O O Si O Si O Si O O Si O Si O O O O Si O Si O O Si O O Si Si Si O O Si O O O O O Si Si O Si Si O Si Si Si O O O O O O O O O O O Hf Hf O Hf Hf O O O O O O O O O O O O O Hf O Hf O Hf O O O Hf O O O O Hf O O O O O Hf O Hf O Hf Hf Hf Hf Hf Hf Hf Hf O O O Hf Hf O O Hf O O O Hf O Hf O Nb Nb O O Zr O O O Zr O O O Zr Zr O Zr Zr O O O O O O O", "tags": "1011110101001111001100110100100110001000100101010101011100000001010010011121111122212121112221212222221212111222111122121121111121221222222211121111111111111111111111111", "positions_angstrom": [[0.865, 1.955, 9.764], [8.316, 8.392, 5.357], [5.573, 4.854, 12.165], [2.133, 0.456, 11.897], [10.181, 3.368, 13.539], [5.539, 8.309, 15.097], [6.318, 6.711, 5.179], [5.984, 4.911, 13.735], [1.421, 1.264, 5.432], [6.714, 0.231, 10.17], [6.534, 1.057, 5.858], [5.37, 5.598, 5.87], [4.457, 9.428, 10.26], [4.526, 5.249, 9.579], [9.192, 8.859, 12.827], [0.219, 3.026, 12.043], [9.181, 1.003, 5.499], [1.27, 0.757, 8.73], [8.047, 9.998, 12.568], [8.916, 1.4, 10.966], [0.269, 9.429, 5.633], [5.67, 9.144, 5.665], [8.641, 7.492, 12.13], [3.259, 7.437, 9.021], [2.613, 5.385, 7.474], [6.796, 6.422, 10.477], [7.86, 4.992, 8.035], [8.038, 2.604, 7.215], [5.347, 5.835, 10.88], [3.978, 0.631, 5.633], [2.709, 4.539, 6.089], [9.305, 6.23, 9.9], [3.597, 8.077, 10.482], [3.137, 3.019, 6.386], [5.168, 0.045, 7.931], [8.206, 8.943, 8.258], [1.222, 9.928, 9.645], [0.126, 0.5, 6.016], [1.202, 4.577, 5.497], [2.591, 0.856, 7.803], [6.805, 6.226, 14.266], [9.595, 8.329, 7.679], [6.825, 8.054, 5.94], [4.45, 7.072, 11.41], [2.78, 1.459, 6.302], [4.449, 1.445, 10.249], [8.992, 4.563, 5.695], [8.215, 7.176, 10.603], [10.44, 6.802, 5.705], [4.78, 4.93, 14.838], [10.389, 5.257, 6.178], [1.364, 9.692, 11.262], [3.793, 6.082, 8.314], [0.001, 9.394, 12.045], [9.378, 3.649, 9.8], [7.573, 0.644, 11.486], [3.939, 5.173, 5.202], [8.042, 10.459, 7.692], [7.034, 8.044, 7.569], [0.086, 0.824, 7.628], [4.993, 6.322, 7.271], [9.786, 8.22, 6.064], [7.77, 4.099, 6.685], [8.197, 8.626, 9.837], [9.235, 4.966, 8.904], [5.199, 0.201, 9.548], [6.305, 4.276, 6.027], [5.329, 0.082, 6.308], [10.102, 2.487, 10.648], [7.97, 1.132, 6.58], [10.423, 5.112, 7.812], [2.28, 8.362, 11.353], [9.471, 8.535, 14.397], [1.22, 2.562, 17.716], [5.657, 7.124, 23.767], [5.347, 1.99, 15.479], [1.783, 3.619, 19.955], [1.991, 5.441, 18.076], [1.614, 0.284, 19.176], [9.811, 0.015, 20.131], [8.419, 1.873, 22.005], [1.699, 8.87, 23.394], [4.286, 0.121, 22.294], [4.526, 3.902, 20.069], [9.533, 3.623, 22.294], [5.655, 8.954, 19.636], [5.698, 5.368, 21.811], [9.938, 5.288, 18.225], [9.331, 1.724, 18.324], [6.729, 2.657, 17.953], [8.099, 7.119, 23.82], [2.847, 0.121, 23.818], [3.17, 5.371, 22.006], [2.87, 4.03, 16.31], [0.406, 7.123, 23.766], [3.462, 7.231, 16.116], [5.657, 3.62, 23.769], [0.449, 8.869, 21.808], [2.847, 3.62, 23.821], [1.699, 5.37, 23.393], [8.098, 0.12, 23.818], [6.951, 8.87, 23.395], [6.903, 10.195, 18.455], [1.7, 1.868, 23.394], [1.788, 7.256, 19.813], [0.448, 5.371, 21.807], [7.022, 7.354, 19.785], [0.557, 8.92, 19.588], [4.394, 7.151, 20.132], [3.17, 1.872, 22.005], [8.421, 8.87, 22.004], [8.419, 5.372, 22.004], [8.454, 6.828, 18.58], [2.536, 1.484, 15.373], [7.541, 0.656, 16.084], [3.814, 1.867, 17.876], [8.098, 3.622, 23.821], [5.697, 1.863, 21.812], [3.194, 7.223, 18.209], [0.447, 1.862, 21.81], [5.671, 5.554, 19.743], [4.482, 10.391, 20.102], [6.95, 1.869, 23.396], [5.435, 6.605, 16.114], [2.078, 0.604, 17.21], [0.746, 5.448, 19.782], [0.427, 1.91, 19.701], [7.299, 1.809, 14.364], [4.284, 3.622, 22.298], [8.516, 3.575, 18.242], [2.847, 7.12, 23.819], [5.698, 8.868, 21.811], [4.63, 5.461, 17.94], [9.536, 0.122, 22.292], [6.95, 5.37, 23.396], [3.17, 8.871, 22.004], [0.407, 3.623, 23.763], [4.285, 7.123, 22.295], [5.657, 0.122, 23.767], [0.406, 0.121, 23.766], [9.67, 3.574, 20.092], [8.764, 0.021, 17.553], [9.09, 4.026, 16.285], [9.536, 7.121, 22.292], [9.81, 7.113, 20.141], [3.674, 2.863, 15.054], [3.874, 9.129, 15.079], [3.72, 2.811, 13.18], [7.472, 5.007, 19.117], [8.649, 5.67, 15.084], [7.482, 6.517, 16.776], [5.064, 8.048, 17.899], [1.731, 8.681, 17.682], [3.946, 1.117, 12.169], [1.949, 8.938, 14.792], [4.282, 10.192, 13.58], [6.995, 3.736, 14.198], [0.794, 4.439, 16.484], [5.69, 1.124, 17.435], [9.493, 8.583, 17.967], [3.246, 3.706, 18.503], [0.431, 8.461, 15.879], [0.134, 10.454, 16.549], [6.528, 1.433, 12.504], [0.017, 6.359, 15.825], [9.178, 2.146, 13.972], [9.395, 4.796, 13.501], [0.86, 3.623, 14.642], [3.949, 10.197, 16.609]]}, "structure_after_r2SCAN": {"cell_angstrom": [10.5, 10.5, 29.0], "elements": "O O O O Si O O Si O O O Si O O Si O O Si O O O O O O O O O O Si O Si O Si O O Si O Si O O O O Si O Si O O Si O O Si Si Si O O Si O O O O O Si Si O Si Si O Si Si Si O O O O O O O O O O O Hf Hf O Hf Hf O O O O O O O O O O O O O Hf O Hf O Hf O O O Hf O O O O Hf O O O O O Hf O Hf O Hf Hf Hf Hf Hf Hf Hf Hf O O O Hf Hf O O Hf O O O Hf O Hf O Nb Nb O O Zr O O O Zr O O O Zr Zr O Zr Zr O O O O O O O", "tags": "1011110101001111001100110100100110001000100101010101011100000001010010011121111122212121112221212222221212111222111122121121111121221222222211121111111111111111111111111", "positions_angstrom": [[0.936, 2.007, 9.709], [8.316, 8.392, 5.357], [5.621, 4.848, 12.031], [1.875, 0.536, 11.871], [10.182, 3.616, 13.358], [5.487, 8.642, 14.777], [6.318, 6.711, 5.179], [5.992, 5.114, 13.582], [1.421, 1.264, 5.432], [6.696, 0.366, 10.111], [6.534, 1.057, 5.858], [5.37, 5.598, 5.87], [4.502, 9.415, 10.217], [4.483, 5.212, 9.546], [9.043, 8.894, 12.698], [0.26, 3.16, 11.91], [9.181, 1.003, 5.499], [1.27, 0.757, 8.73], [7.963, 10.057, 12.427], [9.035, 1.354, 10.866], [0.269, 9.429, 5.633], [5.67, 9.144, 5.665], [8.494, 7.486, 12.091], [3.257, 7.438, 9.018], [2.613, 5.385, 7.474], [6.73, 6.464, 10.324], [7.86, 4.992, 8.035], [8.038, 2.604, 7.215], [5.32, 5.843, 10.797], [3.978, 0.631, 5.633], [2.709, 4.539, 6.089], [9.278, 6.222, 9.912], [3.605, 8.105, 10.465], [3.137, 3.019, 6.386], [5.168, 0.045, 7.931], [8.206, 8.943, 8.258], [1.168, 9.918, 9.616], [0.126, 0.5, 6.016], [1.202, 4.577, 5.497], [2.591, 0.856, 7.803], [6.716, 6.527, 13.95], [9.595, 8.329, 7.679], [6.825, 8.054, 5.94], [4.427, 7.06, 11.38], [2.78, 1.459, 6.302], [4.328, 1.453, 10.162], [8.992, 4.563, 5.695], [8.151, 7.174, 10.544], [10.44, 6.802, 5.705], [4.768, 5.164, 14.64], [10.389, 5.257, 6.178], [1.281, 9.684, 11.233], [3.793, 6.082, 8.314], [-0.087, 9.277, 11.95], [9.35, 3.618, 9.735], [7.605, 0.773, 11.392], [3.939, 5.173, 5.202], [8.042, 10.459, 7.692], [7.034, 8.044, 7.569], [0.086, 0.824, 7.628], [4.993, 6.322, 7.271], [9.786, 8.22, 6.064], [7.77, 4.099, 6.685], [8.18, 8.645, 9.832], [9.235, 4.966, 8.904], [5.178, 0.227, 9.538], [6.305, 4.276, 6.027], [5.329, 0.082, 6.308], [10.15, 2.509, 10.573], [7.97, 1.132, 6.58], [10.423, 5.112, 7.812], [2.308, 8.443, 11.353], [9.26, 8.565, 14.274], [1.26, 2.91, 17.436], [5.514, 7.528, 23.373], [5.311, 2.265, 15.179], [1.692, 4.028, 19.631], [1.945, 5.821, 17.753], [1.507, 0.655, 18.904], [9.595, 0.341, 19.601], [8.276, 2.277, 21.61], [1.556, 9.274, 22.999], [4.142, 0.525, 21.9], [4.436, 4.281, 19.714], [9.39, 4.027, 21.9], [5.583, 9.314, 19.272], [5.554, 5.772, 21.417], [9.87, 5.713, 17.885], [9.348, 2.195, 17.898], [6.686, 3.019, 17.616], [7.955, 7.523, 23.425], [2.704, 0.524, 23.424], [3.027, 5.775, 21.611], [2.811, 4.39, 16.009], [0.263, 7.527, 23.371], [3.413, 7.582, 15.772], [5.514, 4.024, 23.374], [0.306, 9.273, 21.414], [2.704, 4.024, 23.427], [1.555, 5.774, 22.999], [7.955, 0.524, 23.423], [6.808, 9.274, 23.0], [6.872, 10.53, 18.211], [1.556, 2.272, 22.999], [1.711, 7.639, 19.465], [0.304, 5.775, 21.413], [6.94, 7.714, 19.466], [0.499, 9.29, 19.232], [4.288, 7.53, 19.746], [3.027, 2.276, 21.61], [8.278, 9.274, 21.61], [8.275, 5.776, 21.609], [8.37, 7.2, 18.246], [2.463, 1.753, 15.071], [7.51, 0.958, 15.907], [3.787, 2.276, 17.451], [7.955, 4.026, 23.427], [5.554, 2.266, 21.417], [3.14, 7.568, 17.864], [0.304, 2.266, 21.415], [5.592, 5.932, 19.371], [4.391, 10.779, 19.608], [6.807, 2.273, 23.001], [5.422, 6.943, 15.802], [2.04, 0.943, 16.922], [0.666, 5.848, 19.426], [0.383, 2.371, 19.306], [7.312, 2.122, 14.226], [4.141, 4.026, 21.903], [8.443, 3.983, 17.84], [2.704, 7.524, 23.424], [5.555, 9.272, 21.417], [4.56, 5.802, 17.588], [9.392, 0.526, 21.898], [6.807, 5.774, 23.001], [3.027, 9.275, 21.61], [0.264, 4.027, 23.369], [4.142, 7.526, 21.9], [5.514, 0.526, 23.373], [0.263, 0.525, 23.371], [9.564, 3.98, 19.715], [8.762, 0.383, 17.43], [9.104, 4.466, 15.944], [9.392, 7.525, 21.898], [9.719, 7.509, 19.786], [3.613, 3.159, 14.836], [3.814, 9.437, 14.829], [3.585, 3.125, 12.966], [7.382, 5.393, 18.741], [8.651, 6.135, 14.672], [7.467, 6.87, 16.411], [5.064, 8.334, 17.531], [1.713, 9.062, 17.364], [3.631, 1.367, 12.027], [1.873, 9.301, 14.515], [4.236, 10.5, 13.306], [7.077, 4.07, 14.139], [0.74, 4.866, 16.148], [5.665, 1.453, 17.163], [9.484, 8.893, 17.595], [3.172, 4.066, 18.152], [0.381, 8.819, 15.638], [0.096, 10.805, 16.296], [6.707, 1.718, 12.366], [0.103, 6.706, 15.486], [9.207, 2.409, 13.85], [9.409, 5.05, 13.229], [0.895, 3.931, 14.387], [3.909, 10.5, 16.355]]}, "run_times": ["melt and quench of 2 cells with the learned potential PET-MAD, 64 runs (169 atoms): 2,537 to 5,374 s each on 4 vCPUs (AMD EPYC, Intel Xeon).", "r²SCAN relaxation, 128 runs (169 atoms): 93 to 1,081 s each on 16 vCPUs (AMD EPYC, Intel Xeon).", "HSE06 single point, 4 runs (169 atoms): 486 to 819 s each on 16 vCPUs (AMD EPYC, Intel Xeon)."]}